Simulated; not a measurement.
{"formula": "Ca2Au8Zn3Ga", "space_group": "C222", "property": "optical response and colour of a metal", "method": {"name": "r²SCAN", "program": "dft", "known_error": "In our tests on 21 metals, its reflectance near 633 nm missed the measured one by 4 percentage points in the median, but by 19 to 28 in copper, TiN and AuAl₂, and in an earlier test by 38 in VN."}, "notes": ["The spectrum is that of independent particles, without local fields or spin–orbit coupling. The free electrons' damping isn't calculated, but taken as 0.1 eV. The transitions between bands are smeared by 0.1 eV, and their lifetimes, which would smooth peaks and dips, are left out.", "A reflectance is a flat surface's at normal incidence, and the colour is that of its mirror reflection in daylight. They and ε are means over polarisations. The film is free-standing and has that mean ε, and the sunlight is AM1.5G. The sphere is far smaller than the wavelength, and a value for a range is a mean over photon energy.", "r²SCAN puts the filled d bands of Au too high, so any transitions from them begin too low, in a true metal by some tenths of an eV.", "The lowest plasmon is taken as the first energy at which ε₁ rises through zero with an ε₂ under 2, or under 5 if that zero is sharp. The strongest peak of energy loss can lie far higher. Over 8 eV ε₁ often grazes zero, so the plasmon can be many eV wide, and another zero could have counted. Its energy hasn't been tested against measurement."], "structure": {"cell": {"a": 5.316, "b": 9.829, "c": 9.823}, "sites": [["Ca", "4k", 0.25, 0.25, 0.7511], ["Au", "4k", 0.25, 0.25, 0.0501], ["Au", "4k", 0.25, 0.25, 0.4508], ["Au", "8l", 0.2496, 0.4507, 0.2488], ["Zn", "2a", 0, 0, 0], ["Zn", "2b", 0, 0.5, 0], ["Zn", "2c", 0.5, 0, 0.5], ["Ga", "2d", 0, 0, 0.5]], "relaxed_in": "r²SCAN", "starting_structure": "a calculated one, made by putting other elements into a structure from the Materials Project or the Crystallography Open Database and relaxing it with the learned potential PET-OMat"}, "values": {"unscreened_plasma_energy_of_free_electrons_eV": 5.0, "least_unscreened_plasma_energy_over_polarisations_eV": 4.84, "polarisation_of_plasmon_and_onset": "none, as they are those of the mean ε", "lowest_plasmon_eV": 10.37, "interband_onset_eV": null, "reflectance_percent": {"450 nm": 62, "550 nm": 70, "633 nm": 72, "650 nm": 72}, "permittivity_at_633_nm": {"ε1": -17, "ε2": 20}, "interband_ε2": {"0.5 eV": 83, "0.75 eV": 55, "1 eV": 37, "1.25 eV": 27, "1.5 eV": 27, "2 eV": 18, "3 eV": 7.7, "5 eV": 5.0}, "plasmonic_quality_−ε1/ε2_at_633_nm": 0.84, "colour_CIELAB": {"L*": 87, "a*": -1, "b*": 6, "C*": 6}, "sunlight_absorbed_by_an_opaque_piece_percent": 29, "daylight_through_a_10_nm_film_percent": 26, "width_of_hyperbolic_range_eV": 0.0, "absorption_of_a_small_sphere_in_water_um2_per_um3": {"400 to 700 nm": 20, "700 to 1350 nm": 4.0}, "mean_interband_ε2_from_800_to_2500_nm": 42}, "ground_state": {"method": "r²SCAN", "program": "dft", "energy_above_hull_meV_per_atom": 18, "magnetic_order": "none"}, "notes_on_the_results": {"notes": ["The free electrons' plasma energy is 5.00 eV (4.9 along a, 4.8 along b and 5.2 along c). The mean ε₁ first rises through zero at 9.37 eV, but with an ε₂ of 2.3 that is too damped to count as a plasmon. With such a loss a zero counts only if its width is under a fifth of its energy, and this one's width is 5.32 eV. The lowest zero that is sharp, or has little loss, is the plasmon at 10.37 eV.", "The mean ε₂ of the transitions between bands is already over 1 at 0.3 eV, the lowest energy that is looked at, so no onset is given. A clear window, in which it stays under 1 just above the plasmon, is looked for only where the plasmon lies under 5 eV.", "At 633 nm, depending on the polarisation, it reflects 66% along a, 75% along b and 75% along c, a contrast of 9 points.", "The absorption of a small sphere of it in water has no strong, clear peak between 0.5 and 5 eV, but rises to 98 μm² per μm³ by 5 eV. The sphere's plasmon needs ε₁ near −3.5 and a small ε₂."]}, "run_times": {"this_property": ["r²SCAN single point with independent-particle optics (14 atoms, 256 k-points, 197 bands, k·p interpolation between the k-points): 7.4 min on 4 vCPUs (Intel Xeon)."]}}